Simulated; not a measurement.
{"formula": "Y2AgAuO4", "space_group": "P-6m2", "property": "second-order optical susceptibility", "method": {"name": "r²SCAN perturbation theory to third order, for the electrons at low frequency with the ions held", "program": "The DFT code, with our own scripts for the figures over directions", "known_error": "In our tests on 17 crystals with gaps over 1.5 eV in r²SCAN, a main entry was typically 15% from the one measured with infrared light and at worst 3 times it, in NaNO₂, and small entries were far rougher."}, "notes": ["The response has local fields but no excitons, and keeps r²SCAN's own gap, which is about 2.7 eV on its k-mesh, though a mesh can miss the band edges.", "d is half of χ⁽²⁾, in Voigt's notation with x along a and z along c. Symmetry, and Kleinman's at low frequency, gives the entries that aren't listed, and all change sign in the inverted crystal.", "A powder's d is Kurtz and Perry's root mean square over orientations, which ignores phase matching. The largest d is a size, without its sign.", "Miller's ratio is the powder's d over the cube of the mean linear susceptibility.", "A direction in square brackets is a lattice vector's.", "The values leave out spin–orbit coupling.", "The remaining notes are on the crystal's structure and ground state.", "r²SCAN puts Cu's and Ag's filled d levels too high, so such a compound's gap is typically 0.8 to 1.5 eV too narrow, and can close.", "With spin–orbit coupling a gap in r²SCAN is usually too narrow, so it needn't be nearer the real one than the gap without."], "values": {"powder_d_pm_per_V": 0.38, "largest_d_with_pump_and_harmonic_polarised_alike_pm_per_V": 0.55, "light_polarised_for_that_d": "along [1 −1 0]", "d_pm_per_V": {"d22": 0.55}, "refractive_indices_for_light_polarised": {"across c": 2.236, "along c": 2.149}, "miller_ratio_pm_per_V": 0.007}, "structure": {"cell": {"a": 3.529, "c": 12.233}, "sites": [["Ag", "1a", 0, 0, 0], ["Y", "2h", "1/3", "2/3", 0.2528], ["Au", "1f", "2/3", "1/3", 0.5], ["O", "2g", 0, 0, 0.1682], ["O", "2i", "2/3", "1/3", 0.3348]], "relaxed_in": "r²SCAN", "starting_structure": "a calculated one from the Open Quantum Materials Database"}, "ground_state": {"method": "r²SCAN", "program": "dft", "energy_above_hull_meV_per_atom": 51, "magnetic_order": "none"}, "run_times": {"this_property": ["r²SCAN DFPT Raman tensors and χ⁽²⁾ with their ground state (8 atoms, 50 k-points, 300-point k-mesh for the density and further k-points of its own for the field's response): 61 s on 16 vCPUs (Intel Xeon)."]}}